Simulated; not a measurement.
{"formula": "Ce3Zn22", "space_group": "I4_1/amd", "property": "a calculation that gave no result", "of": {"calculation": "the analysis of the Fermi level"}, "method": {"name": "the analysis of the Fermi level, for the crystal as relaxed in r²SCAN", "program": "dft"}, "notes": ["The remaining notes are on the crystal's structure and ground state.", "r²SCAN leaves the 4f electron of trivalent Ce at the Fermi level, which can make an insulator a metal. A partly filled 4f shell has several states in r²SCAN, and a calculation can end in one that is up to 0.1 eV per atom above the lowest.", "r²SCAN can give a metal moments that are too large, or that the real one lacks, and can choose the wrong order."], "structure": {"origin_choice": 2, "cell": {"a": 8.792, "c": 21.094}, "sites": [["Ce", "4a", 0, 0.75, 0.125], ["Ce", "8e", 0, 0.25, 0.2528], ["Zn", "8c", 0, 0, 0], ["Zn", "16h", 0, 0.0249, 0.377], ["Zn", "16h", 0, 0.0989, 0.7362], ["Zn", "16h", 0, 0.1035, 0.116], ["Zn", "32i", 0.2321, 0.007, 0.1888]], "relaxed_in": "r²SCAN", "starting_structure": "a calculated one from the Materials Project"}, "ground_state": {"method": "r²SCAN", "program": "dft", "energy_above_hull_meV_per_atom": 0, "magnetic_order": "antiferromagnetic"}, "notes_on_the_results": {"notes": ["The DFT code has no result, since this run didn't finish."]}, "run_times": {"this_calculation": ["r²SCAN single point with density of states, with its SCF unconverged, 2 runs (100 atoms, 48 k-points, 6×6×6 k-mesh for the density of states, spin-polarised): 69 min to 3.3 h each on 32 vCPUs (Intel Xeon).", "r²SCAN single point with density of states, out of memory (100 atoms, 48 k-points, 6×6×6 k-mesh for the density of states, spin-polarised): 4 s on 32 vCPUs (Intel Xeon).", "Together these used 142 vCPU-hours."]}}